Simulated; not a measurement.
{"material": "amorphous SiO₂/largely crystalline HfO₂ with an oxide layer of 75% Mg and 25% Ba", "family": "dipole layers between amorphous silica and largely crystalline hafnia", "design": {"dopant": "Mg", "codopant": "Ba", "share": 25}, "added_cations_1e14_per_cm2": {"Ba": 1.81, "Mg": 5.44}, "method": "Learned potentials made this structure. NEP89 quenched the two films, and PET-MAD relaxed them, and then, with every mass set to 25 u, melted the middle of the stack at 5000 K, held it at 3200 K for 4.5 ps, cooled it to 1400 K in 9 ps and then to 100 K, and relaxed it. r²SCAN at 500 eV (PAW, Γ point, dipole correction) then relaxed it for up to 12 steps, towards 0.12 eV/Å. Atoms tagged 0 stayed where the potentials put them, and those tagged 2 moved as one body. The undoped stacks' and crystalline oxides' values were calculated beforehand in the DFT code, with the same PAW files. A threshold shift is the vacuum step of a blank, which is the same stack with a layer of HfO₂, less this stack's.", "check_against_measurements": "This method missed its check: for six elements, differences between mean shifts were 0.32 V off, where 0.25 was allowed and predicting no change gives 0.44. That supports a large change's direction, and not its size. The other quantities are unchecked. No measured shift was compared for Ba.", "limits": "There is no silicon channel, gate metal or fixed charge, and the layer was put at the interface by hand. The potentials have no explicit long-range electrostatics. PET-MAD's energies favour large dipoles more than r²SCAN's do, so it probably exaggerates differences between layers. The slab's free faces can set its gap. The melt's height is fixed by an assumed volume for each oxide, which the added thickness mostly repeats.", "note": "This is one small glass. Its step scatters from glass to glass by 0.6 to 1.2 V, depending on the layer, so only the mean of many is a prediction. A state's shares are as the DFT code divides it among the atoms, and another division would give other shares.", "zero_of_the_shifts": "The blank only adds HfO₂ to HfO₂, which should shift nothing, yet its vacuum step lies 0.26 ± 0.05 V from that of the stack with no layer, for an unknown cause. So the zero of these shifts is unsure by about that much, and those from the blank were mostly more negative than the measured ones.", "threshold_shift_of_all_cells_V": {"mean": -0.705, "standard_error": 0.079, "cells": 128, "mean_from_the_stack_with_no_layer": -0.441}, "r2SCAN": {"vacuum_step_hafnia_less_silica_eV": -1.933, "slab_gap_eV": 3.559, "highest_filled_state_shares": {"O": 0.94, "Si": 0.02, "Hf": 0.02, "Mg": 0.02, "Ba": 0.0}, "lowest_empty_state_shares": {"O": 0.4, "Si": 0.0, "Hf": 0.6, "Mg": 0.0, "Ba": 0.0}, "threshold_shift_V": 0.906, "largest_force_left_eV_per_angstrom": 0.075, "dopants": {"Ba": {"effective_coordination_number": 5.5, "oxygen_bond_angstrom": 2.767, "share_of_its_oxygens_on_Si": 0.42, "share_of_its_oxygens_on_Hf": 0.58}, "Mg": {"effective_coordination_number": 4.07, "oxygen_bond_angstrom": 2.03, "share_of_its_oxygens_on_Si": 0.57, "share_of_its_oxygens_on_Hf": 0.48}}, "Si_O_Si_bridges": 45, "oxygens_on_one_Si": 8, "O_O_bonds": 0}, "structure_from_the_learned_potentials": {"cell_angstrom": [10.5, 10.5, 28.0], "elements": "O Si O Si O O O O O O Si O Si O O O O Si O Si O O O Si O O Si O O O O Si Si Si O O Si O Si O O O O O O O Si Si Si O Si O Si Si O Si O O O O Si O Si Si O O O O O O Si O O Hf O O O O O O O Hf O O Hf O O Hf Hf Hf Hf O O O O O Hf O O O O O Hf O Hf Hf Hf O Hf O Hf Hf O O O Hf O Hf Hf O O O O Hf O O O O O O Hf O O Hf O O Hf O O Hf Hf O O O O O Mg O Ba O Mg Mg O O O Mg O Mg Ba Mg", "tags": "1000110001011011010110111001100111110001110011100010011110000100000001001121121222111222111222112121122121211221121121122122122221122211211222111111111111111111", "positions_angstrom": [[1.218, 3.876, 9.477], [8.499, 0.38, 6.38], [6.005, 5.307, 7.972], [9.253, 5.872, 6.915], [2.628, 5.46, 11.101], [7.05, 3.651, 9.785], [2.183, 1.842, 8.161], [8.112, 10.235, 7.823], [0.698, 2.908, 6.24], [5.942, 9.017, 9.271], [9.8, 2.844, 7.087], [0.008, 5.951, 10.405], [1.006, 2.296, 9.186], [5.594, 0.103, 7.354], [4.435, 6.786, 9.603], [9.266, 2.572, 11.05], [1.512, 9.627, 7.829], [6.019, 0.804, 11.4], [10.091, 1.973, 8.424], [9.328, 6.925, 9.82], [4.414, 4.147, 9.738], [7.318, 10.379, 5.368], [6.683, 0.815, 9.871], [4.172, 5.529, 10.57], [6.669, 10.291, 12.552], [7.854, 5.862, 6.083], [1.434, 7.113, 6.066], [9.862, 0.252, 11.832], [3.111, 8.881, 9.656], [1.994, 0.681, 5.8], [9.397, 4.352, 7.454], [10.35, 9.197, 11.66], [0.139, 1.907, 12.04], [1.124, 4.804, 10.804], [9.43, 8.612, 12.985], [4.438, 0.824, 11.491], [5.011, 2.874, 6.165], [5.503, 6.865, 5.865], [4.252, 7.87, 5.873], [7.21, 7.036, 12.941], [9.766, 8.42, 10.346], [1.097, 1.494, 10.561], [9.069, 6.907, 8.178], [4.816, 9.271, 5.157], [7.871, 6.536, 10.469], [4.752, 8.409, 11.655], [7.056, 5.916, 11.733], [2.5, 8.381, 8.221], [2.096, 2.129, 6.556], [8.59, 2.023, 6.358], [4.661, 8.351, 10.077], [5.71, 4.23, 5.584], [5.738, 3.947, 8.848], [8.632, 7.368, 13.802], [7.838, 4.534, 12.141], [7.794, 3.177, 11.17], [1.413, 9.165, 11.941], [1.685, 7.072, 7.685], [0.053, 6.23, 5.947], [9.991, 10.393, 6.074], [1.025, 9.971, 6.299], [5.46, 5.594, 11.619], [6.66, 10.376, 8.536], [6.28, 5.552, 6.371], [3.852, 8.416, 7.339], [5.303, 1.534, 5.283], [3.381, 3.003, 6.131], [5.571, 2.79, 7.71], [1.128, 8.597, 5.471], [0.666, 3.906, 12.081], [5.718, 0.02, 5.73], [2.946, 6.941, 5.38], [6.368, 10.235, 17.102], [8.282, 9.229, 16.673], [6.312, 9.201, 21.023], [7.803, 2.442, 18.564], [1.016, 7.864, 19.103], [6.31, 3.954, 21.025], [10.117, 2.831, 17.556], [8.063, 3.628, 22.836], [8.062, 8.88, 22.836], [4.56, 5.069, 21.318], [7.937, 8.104, 15.066], [1.108, 0.41, 19.053], [9.625, 1.321, 18.795], [9.811, 9.202, 21.02], [1.069, 1.186, 22.783], [8.061, 10.317, 21.31], [1.012, 4.346, 17.152], [3.014, 1.286, 18.625], [8.167, 4.062, 17.39], [9.814, 1.228, 20.829], [4.563, 1.186, 22.782], [2.808, 3.956, 21.025], [7.738, 7.705, 18.127], [8.141, 3.112, 15.685], [4.562, 10.316, 21.311], [4.568, 10.468, 19.216], [1.059, 3.626, 22.843], [9.696, 2.176, 13.498], [1.07, 0.803, 15.428], [6.311, 6.479, 20.833], [2.811, 7.732, 22.415], [8.09, 5.33, 19.19], [2.81, 2.479, 22.41], [4.237, 4.032, 17.249], [9.812, 2.482, 22.411], [0.728, 3.617, 15.27], [9.839, 1.699, 15.532], [1.057, 8.879, 22.837], [1.061, 5.067, 21.318], [9.786, 6.835, 18.611], [9.995, 8.21, 17.069], [2.814, 1.232, 20.823], [8.093, 10.48, 19.236], [2.731, 6.838, 18.617], [4.557, 3.626, 22.839], [6.268, 6.401, 18.708], [4.446, 9.238, 16.879], [9.814, 3.951, 21.024], [8.054, 1.189, 22.78], [1.009, 5.357, 19.053], [1.067, 6.439, 22.787], [1.06, 10.318, 21.31], [6.246, 4.901, 17.226], [2.816, 6.482, 20.831], [2.81, 9.207, 21.028], [9.811, 6.478, 20.833], [8.063, 6.438, 22.789], [9.657, 0.228, 17.182], [6.322, 0.986, 18.726], [6.309, 1.229, 20.824], [4.562, 8.876, 22.836], [6.312, 7.73, 22.415], [2.427, 3.074, 17.945], [4.777, 7.686, 18.229], [9.812, 7.734, 22.412], [4.448, 5.296, 19.154], [4.659, 8.983, 14.947], [6.309, 2.481, 22.408], [8.063, 5.068, 21.316], [4.561, 6.436, 22.793], [2.586, 8.342, 17.125], [3.328, 0.378, 16.926], [4.916, 2.388, 18.256], [8.392, 0.275, 15.087], [5.719, 8.648, 13.257], [9.575, 6.131, 13.97], [6.094, 1.836, 14.674], [9.718, 5.414, 17.12], [2.544, 0.357, 11.438], [2.163, 2.311, 14.633], [2.742, 5.514, 17.015], [6.72, 2.219, 11.983], [1.614, 1.51, 12.872], [0.956, 9.346, 17.755], [3.937, 3.149, 15.511], [10.043, 4.281, 13.694], [1.87, 9.075, 14.476], [8.498, 0.05, 13.18]]}, "structure_after_r2SCAN": {"cell_angstrom": [10.5, 10.5, 28.0], "elements": "O Si O Si O O O O O O Si O Si O O O O Si O Si O O O Si O O Si O O O O Si Si Si O O Si O Si O O O O O O O Si Si Si O Si O Si Si O Si O O O O Si O Si Si O O O O O O Si O O Hf O O O O O O O Hf O O Hf O O Hf Hf Hf Hf O O O O O Hf O O O O O Hf O Hf Hf Hf O Hf O Hf Hf O O O Hf O Hf Hf O O O O Hf O O O O O O Hf O O Hf O O Hf O O Hf Hf O O O O O Mg O Ba O Mg Mg O O O Mg O Mg Ba Mg", "tags": "1000110001011011010110111001100111110001110011100010011110000100000001001121121222111222111222112121122121211221121121122122122221122211211222111111111111111111", "positions_angstrom": [[1.205, 3.929, 9.419], [8.499, 0.38, 6.38], [6.005, 5.307, 7.972], [9.253, 5.872, 6.915], [2.612, 5.466, 11.086], [7.041, 3.686, 9.781], [2.183, 1.842, 8.161], [8.112, 10.235, 7.823], [0.698, 2.908, 6.24], [5.942, 9.033, 9.298], [9.8, 2.844, 7.087], [-0.008, 5.988, 10.413], [1.007, 2.342, 9.153], [5.594, 0.103, 7.354], [4.446, 6.786, 9.61], [9.272, 2.648, 10.94], [1.512, 9.627, 7.829], [5.977, 0.839, 11.33], [10.091, 1.973, 8.424], [9.292, 6.924, 9.805], [4.398, 4.144, 9.718], [7.318, 10.379, 5.368], [6.646, 0.874, 9.816], [4.158, 5.52, 10.557], [6.608, 10.295, 12.426], [7.854, 5.862, 6.083], [1.434, 7.113, 6.066], [9.797, 0.333, 11.673], [3.115, 8.888, 9.648], [1.994, 0.681, 5.8], [9.397, 4.352, 7.454], [10.252, 9.27, 11.565], [0.114, 1.955, 11.958], [1.109, 4.829, 10.767], [9.356, 8.755, 12.925], [4.399, 0.919, 11.449], [5.011, 2.874, 6.165], [5.503, 6.865, 5.865], [4.252, 7.87, 5.873], [7.145, 7.092, 12.819], [9.648, 8.439, 10.302], [1.12, 1.579, 10.542], [9.069, 6.907, 8.178], [4.816, 9.271, 5.157], [7.836, 6.482, 10.408], [4.698, 8.414, 11.662], [7.026, 5.914, 11.689], [2.5, 8.381, 8.221], [2.096, 2.129, 6.556], [8.59, 2.023, 6.358], [4.654, 8.353, 10.086], [5.71, 4.23, 5.584], [5.738, 3.947, 8.848], [8.514, 7.523, 13.694], [7.853, 4.55, 12.138], [7.799, 3.2, 11.136], [1.324, 9.222, 11.792], [1.685, 7.072, 7.685], [0.053, 6.23, 5.947], [9.991, 10.393, 6.074], [1.025, 9.971, 6.299], [5.442, 5.537, 11.614], [6.66, 10.376, 8.536], [6.28, 5.552, 6.371], [3.852, 8.416, 7.339], [5.303, 1.534, 5.283], [3.381, 3.003, 6.131], [5.571, 2.79, 7.71], [1.128, 8.597, 5.471], [0.639, 3.914, 12.033], [5.718, 0.02, 5.73], [2.946, 6.941, 5.38], [6.087, 10.562, 16.868], [7.966, 9.498, 16.435], [5.984, 9.511, 20.764], [7.463, 2.744, 18.257], [0.683, 8.16, 18.836], [5.981, 4.264, 20.765], [9.8, 3.152, 17.361], [7.734, 3.938, 22.576], [7.733, 9.189, 22.577], [4.231, 5.378, 21.059], [7.669, 8.303, 14.85], [0.794, 0.716, 18.791], [9.283, 1.637, 18.564], [9.482, 9.512, 20.76], [0.74, 1.496, 22.524], [7.732, 10.627, 21.05], [0.7, 4.647, 16.9], [2.691, 1.581, 18.33], [7.86, 4.36, 17.086], [9.485, 1.537, 20.569], [4.234, 1.496, 22.523], [2.48, 4.265, 20.766], [7.418, 7.993, 17.899], [7.887, 3.378, 15.403], [4.234, 10.626, 21.051], [4.241, 10.754, 18.943], [0.731, 3.936, 22.584], [9.58, 2.217, 13.343], [0.785, 1.004, 15.442], [5.983, 6.788, 20.574], [2.482, 8.042, 22.155], [7.772, 5.609, 18.931], [2.482, 2.789, 22.151], [3.932, 4.336, 17.0], [9.483, 2.791, 22.152], [0.453, 3.789, 15.077], [9.572, 1.928, 15.385], [0.728, 9.189, 22.578], [0.732, 5.376, 21.058], [9.465, 7.121, 18.354], [9.679, 8.49, 16.806], [2.485, 1.542, 20.563], [7.747, 10.803, 19.012], [2.408, 7.148, 18.368], [4.228, 3.936, 22.579], [5.957, 6.669, 18.458], [4.19, 9.543, 16.724], [9.486, 4.261, 20.764], [7.726, 1.499, 22.521], [0.687, 5.651, 18.805], [0.739, 6.748, 22.527], [0.731, 10.628, 21.05], [5.936, 5.197, 16.956], [2.487, 6.792, 20.571], [2.481, 9.516, 20.769], [9.482, 6.788, 20.574], [7.734, 6.748, 22.529], [9.292, 0.501, 17.008], [5.997, 1.313, 18.483], [5.981, 1.538, 20.565], [4.234, 9.185, 22.577], [5.984, 8.04, 22.156], [2.11, 3.373, 17.679], [4.466, 7.967, 18.033], [9.483, 8.044, 22.153], [4.133, 5.586, 18.905], [4.497, 9.208, 14.827], [5.981, 2.79, 22.149], [7.734, 5.378, 21.056], [4.233, 6.745, 22.533], [2.298, 8.698, 16.931], [3.14, 0.737, 16.619], [4.58, 2.711, 18.05], [8.115, 0.502, 14.892], [5.685, 8.714, 13.251], [9.453, 6.283, 13.899], [5.763, 1.932, 14.524], [9.407, 5.711, 16.858], [2.522, 0.371, 11.325], [1.941, 2.467, 14.568], [2.424, 5.824, 16.761], [6.75, 2.219, 11.948], [1.526, 1.469, 12.864], [0.607, 9.671, 17.474], [3.685, 3.415, 15.296], [9.781, 4.413, 13.475], [1.723, 9.37, 14.298], [8.396, 0.294, 13.008]]}, "run_times": ["melt and quench of 2 cells with the learned potential PET-MAD, 64 runs (160 atoms): 1,922 to 4,741 s each on 4 vCPUs (AMD EPYC, Intel Xeon).", "r²SCAN relaxation, 128 runs (160 atoms): 96 to 1,049 s each on 16 vCPUs (AMD EPYC, Intel Xeon).", "HSE06 single point, 4 runs (160 atoms): 416 to 700 s each on 16 vCPUs (AMD EPYC, Intel Xeon)."]}